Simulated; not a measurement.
{"formula": "Sr2RhPtGa4", "space_group": "Amm2", "property": "Bader charges", "method": {"name": "r²SCAN, with Bader's analysis of the density", "program": "our DFT code", "known_error": "In our tests on over 100 crystals, our DFT code's and VASP's mean charges of an element differed by 0.01 e in the median, and by about 0.3 e at most, in perchlorates, where our DFT code's match a calculation with all the electrons."}, "notes": ["A Bader charge is not an oxidation state: in a salt it's usually smaller, and in an alloy it also counts how the atoms share the space.", "Our own script averages the atoms' charges, and gives any maximum of the density on a bond between two like atoms of a non-metal or metalloid to those atoms.", "Electrons between the atoms, as in an electride, count as an atom's unless the density has a maximum there.", "The values leave out spin–orbit coupling."], "structure": {"cell": {"a": 7.371, "b": 4.173, "c": 11.193}, "sites": [["Sr", "2a", 0, 0, 0], ["Sr", "2b", 0.5, 0, 0.1067], ["Rh", "2a", 0, 0, 0.2696], ["Pt", "2b", 0.5, 0, 0.8334], ["Ga", "4c", 0.1881, 0, 0.7254], ["Ga", "4c", 0.3029, 0, 0.3793]], "relaxed_in": "r²SCAN", "starting_structure": "a calculated one from the Open Quantum Materials Database"}, "values": {"mean_charges_e": {"Sr": 1.37, "Rh": -1.21, "Pt": -1.53, "Ga": 0.0}, "mean_basin_volumes_Å3": {"Sr": 19.7, "Rh": 23.2, "Pt": 26.4, "Ga": 20.8}}, "ground_state": {"method": "r²SCAN", "program": "our DFT code", "energy_above_hull_meV_per_atom": 41, "magnetic_order": "none"}, "run_times": {"this_property": ["Our DFT code, r²SCAN single point with Bader charges (8 atoms, 540 k-points): 46 s on 4 vCPUs (AMD EPYC)."]}}